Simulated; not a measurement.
{"formula": "Ca5PtAu4", "space_group": "P4/mmm", "property": "relaxed structure and formation energy", "method": {"name": "r²SCAN", "program": "our DFT code", "known_error": "On alloys and other crystals with few anions or none in our tests, it missed measured formation enthalpies by 0.05 eV per atom and volumes by 1.5% on average. Its competing phases and elements may have used any of our builds. Put on one zero, their energies agreed within 0.13 meV per atom in nine of ten, but about one magnetic run in fifty ended in another state."}, "notes": ["A learned potential took the relaxation's first steps, and DFT finished it. No distortion of lower symmetry was looked for, except any that an order of spins or orbitals brings, so the crystal may be unstable against one.", "The values with spin–orbit coupling rest on a further run, with no atom moved. All the others leave it out. In our tests on six compounds, our DFT code and VASP differed by 0.01 eV per atom on average in the coupling's effect on the formation energy.", "The hull is built from a list of measured and predicted phases of these elements, in the same method. Most of those were relaxed by a learned potential and then loosely by DFT, which in a few left the potential's cell as it was.", "In our tests the cohesive energies of 22 transition metals missed by 0.4 eV per atom on average, and a compound carries its elements' errors in proportion.", "The states at the Fermi level are averaged over about 0.1 eV.", "A label such as Ca1 counts that element's sites, in the structure's order.", "The formation energy is relative to fcc Ca, fcc Pt and fcc Au.", "Our list of phases has no other structure of this formula, so none was compared."], "values": {"formation_energy_eV_per_atom": -0.844, "energy_above_hull_meV_per_atom": 41, "cohesive_energy_eV_per_atom": 3.82, "band_gap_eV": 0.0, "states_at_fermi_level_per_eV_per_atom": 0.54, "unenhanced_sommerfeld_coefficient_mJ_per_K2_per_mol_of_atoms": 1.26, "density_g_per_cm3": 8.57, "volume_Å3_per_atom": 22.92, "magnetic_order": "none", "formation_energy_with_spin_orbit_eV_per_atom": -0.832, "band_gap_with_spin_orbit_eV": 0.0, "states_at_fermi_level_with_spin_orbit_per_eV_per_atom": 0.49, "dimensions_of_bonding": 3, "is_polar": false, "nearest_neighbours_Å": {"Ca–Pt": 3.03, "Ca–Au": 3.11}, "neighbours": {"Ca1": "8 Au at 3.12 Å and 6 Ca (4 at 3.57 and 2 at 3.65 Å)", "Ca2": "8 Au (4 at 3.11 and 4 at 3.12 Å) and 6 Ca (4 at 3.57, 1 at 3.65 and 1 at 3.66 Å)", "Ca3": "4 Pt at 3.03 Å, 4 Au at 3.13 Å and 6 Ca (1 at 3.33, 4 at 3.57 and 1 at 3.66 Å)", "Pt": "8 Ca at 3.03 Å and 2 Au at 3.51 Å", "Au1": "8 Ca at 3.12 Å and 6 Au (4 at 3.57 and 2 at 3.65 Å)", "Au2": "8 Ca (4 at 3.11 and 4 at 3.13 Å), 1 Pt at 3.51 Å and 5 Au (4 at 3.57 and 1 at 3.65 Å)"}, "shortest_distances_of_other_pairs_Å": {"Pt–Pt": 3.57}, "lowest_mixture_of_other_formulas": [{"formula": "CaAu", "space_group": "P2_1/m", "share_of_atoms": 0.6, "formation_energy_eV_per_atom": -0.853, "structure_is_by_analogy": true}, {"formula": "Ca2PtAu", "space_group": "P2_1/m", "share_of_atoms": 0.4, "formation_energy_eV_per_atom": -0.933, "structure_is_from": "Alexandria"}], "energy_above_that_mixture_meV_per_atom": 41}, "structure": {"cell": {"a": 3.572, "c": 17.957}, "sites": [["Ca", "1a", 0, 0, 0], ["Ca", "2g", 0, 0, 0.2033], ["Ca", "2g", 0, 0, 0.4072], ["Pt", "1d", 0.5, 0.5, 0.5], ["Au", "2h", 0.5, 0.5, 0.1015], ["Au", "2h", 0.5, 0.5, 0.3047]], "relaxed_in": "r²SCAN", "before_relaxation": {"source": "a calculated one from the Alexandria database", "space_group": "P4/mmm", "cell": {"a": 3.608, "c": 18.079}, "sites": [["Ca", "1a", 0, 0, 0], ["Ca", "2g", 0, 0, 0.2029], ["Ca", "2g", 0, 0, 0.4073], ["Pt", "1d", 0.5, 0.5, 0.5], ["Au", "2h", 0.5, 0.5, 0.1017], ["Au", "2h", 0.5, 0.5, 0.3044]]}}, "notes_on_the_results": {"notes": ["No lower state came from starting with parallel or opposed spins."]}, "run_times": {"relaxation_and_ground_state": ["The learned potential PET-MAD, first guess at the structure, which DFT may not use (10 atoms): 13 s on 4 vCPUs (Intel Xeon).", "Our DFT code, r²SCAN single point, 9 runs (10 atoms): from 12 s (196 k-points, light settings) to 28 s (392 k-points) on 4 vCPUs (AMD EPYC), summing to 3.0 min.", "Our DFT code, r²SCAN single point, 4 runs (20 atoms, spin-polarised, light settings): from 14 s (81 k-points) to 22 s (72 k-points) on 16 vCPUs (AMD EPYC), summing to 72 s.", "Our DFT code, r²SCAN relaxation (10 atoms, 256 k-points, 4 steps): 10 s on 16 vCPUs (AMD EPYC).", "Our DFT code, r²SCAN single point with band energies (10 atoms, 256 k-points, bands at 124 k-points): 9 s on 16 vCPUs (AMD EPYC).", "Our DFT code, r²SCAN single point with density of states (10 atoms, 98 k-points, 784-point k-mesh for the density of states): 40 s on 4 vCPUs (AMD EPYC).", "Our DFT code, r²SCAN+SOC single point with density of states (10 atoms, 98 k-points, 784-point k-mesh for the density of states): 37 s on 16 vCPUs (AMD EPYC).", "Together these used 50 vCPU-minutes."]}}